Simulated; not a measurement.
{"formula": "C10H10N4S", "space_group": "P-1", "property": "relaxed structure and formation energy", "method": {"name": "r²SCAN+rVV10", "program": "dft", "known_error": "On molecular and organic crystals with hydrogen in our tests, none with a Hubbard U, it put 14 formation energies 0.1 eV per atom below their measured enthalpies, and made volumes 5% too small, on average. Its competing phases and elements may have used any of our builds. Put on one zero, their energies agreed within 0.13 meV per atom in nine of ten, but about one magnetic run in fifty ended in another state."}, "notes": ["The hull is built from a list of measured and predicted phases of these elements, in the same method. Most of those were relaxed by a learned potential and then loosely by DFT, which in a few left the potential's cell as it was.", "The formation energy leaves out zero-point energy, which matters with so much hydrogen, and in our tests those of compounds rich in N–H bonds lay 0.06 to 0.19 eV per atom below their measured enthalpies.", "The cohesive energy is relative to free atoms, and not to free molecules.", "An organic compound can lie far above the hull and still keep, since its bonds change only over high barriers.", "The groups are judged by their atoms' distances, and leave out bonds to metals.", "A label such as C1 counts that element's sites, in the structure's order.", "The formation energy is relative to graphite, H₂ molecules, N₂ molecules and orthorhombic S₈.", "Our list of phases has no other structure of this formula, so none was compared.", "In a crystal of molecules, the gap in r²SCAN+rVV10 was typically 35 to 45% narrower than by G₀W₀ in our tests."], "structure": {"cell": {"a": 6.784, "b": 7.283, "c": 10.751, "alpha": 77.65, "beta": 87.13, "gamma": 70.26}, "sites": [["C", "2i", 0.0225, 0.2489, -0.0021], ["C", "2i", 0.0248, 0.5432, 0.2137], ["C", "2i", 0.0717, 0.8317, 0.8886], ["C", "2i", 0.0948, 0.8175, 0.4009], ["C", "2i", 0.109, 0.6215, 0.1031], ["C", "2i", 0.1909, 0.4067, 0.7753], ["C", "2i", 0.24, 0.2001, 0.9866], ["C", "2i", 0.2403, 0.9919, 0.6436], ["C", "2i", 0.3233, 0.7359, 0.387], ["C", "2i", 0.323, 0.278, 0.8758], ["H", "2i", 0.1254, 0.4412, 0.2919], ["H", "2i", 0.2417, 0.7868, 0.8865], ["H", "2i", 0.2538, 0.4709, 0.6887], ["H", "2i", 0.2777, 0.5807, 0.0939], ["H", "2i", 0.3262, 0.1343, 0.4659], ["H", "2i", 0.3414, 0.1037, 0.0662], ["H", "2i", 0.363, 0.6249, 0.3272], ["H", "2i", 0.3845, 0.8543, 0.3424], ["H", "2i", 0.3955, 0.6652, 0.4811], ["H", "2i", 0.4916, 0.2385, 0.8676], ["N", "2i", 0.0094, 0.2388, 0.5022], ["N", "2i", 0.0383, 0.0331, 0.6893], ["N", "2i", 0.0476, 0.0461, 0.2038], ["N", "2i", 0.2128, 0.1233, 0.5319], ["S", "2i", 0.4687, 0.8206, 0.704]], "relaxed_in": "r²SCAN+rVV10", "before_relaxation": {"source": "a measured one from the Crystallography Open Database", "space_group": "P-1", "cell": {"a": 6.901, "b": 7.355, "c": 11.25, "alpha": 75.29, "beta": 86.09, "gamma": 71.42}, "sites": [["C", "2i", 0.02, 0.2432, 0.0032], ["C", "2i", 0.0278, 0.5484, 0.2046], ["C", "2i", 0.0725, 0.8393, 0.8819], ["C", "2i", 0.0866, 0.8143, 0.4046], ["C", "2i", 0.1093, 0.6289, 0.0944], ["C", "2i", 0.1823, 0.4034, 0.7816], ["C", "2i", 0.2322, 0.1967, 0.9893], ["C", "2i", 0.2401, 0.9936, 0.6387], ["C", "2i", 0.3111, 0.7314, 0.3891], ["C", "2i", 0.3122, 0.2764, 0.8791], ["H", "2i", 0.1163, 0.4606, 0.2702], ["H", "2i", 0.2168, 0.8053, 0.8745], ["H", "2i", 0.238, 0.4565, 0.7062], ["H", "2i", 0.2533, 0.5966, 0.0856], ["H", "2i", 0.318, 0.131, 0.469], ["H", "2i", 0.3213, 0.1108, 0.0551], ["H", "2i", 0.3376, 0.6363, 0.338], ["H", "2i", 0.3664, 0.8389, 0.3491], ["H", "2i", 0.377, 0.6646, 0.4698], ["H", "2i", 0.4561, 0.2445, 0.8698], ["N", "2i", 0.0157, 0.2406, 0.4985], ["N", "2i", 0.0425, 0.0363, 0.6842], ["N", "2i", 0.0445, 0.0431, 0.2075], ["N", "2i", 0.2152, 0.1228, 0.5279], ["S", "2i", 0.4611, 0.8233, 0.6993]]}}, "values": {"formation_energy_eV_per_atom": 0.037, "energy_above_hull_meV_per_atom": 248, "cohesive_energy_eV_per_atom": 4.87, "band_gap_eV": 2.35, "gap_is_direct": false, "least_direct_gap_eV": 2.45, "density_g_per_cm3": 1.48, "volume_Å3_per_atom": 9.76, "magnetic_order": "none", "covalent_groups_of_non_metals_per_formula_unit": {"C10H10N4S": 1}, "dimensions_of_bonding": 0, "is_polar": false, "nearest_neighbours_Å": {"H–N": 1.03, "C–H": 1.08, "C–N": 1.28, "N–N": 1.36, "C–C": 1.38, "C–S": 1.68}, "neighbours": {"C1": "3 C (2 at 1.40 and 1 at 1.45 Å)", "C2, C5, C6, C7 and C10": "1 H at 1.08 to 1.09 Å and 2 C at 1.38 to 1.40 Å (C–C–C 120°)", "C3": "1 H at 1.09 Å, 1 N at 1.28 Å and 1 C at 1.45 Å (N–C–C 119°)", "C4": "2 N at 1.30 and 1.38 Å and 1 C at 1.47 Å", "C8": "2 N at 1.34 and 1.39 Å (103° apart) and 1 S at 1.68 Å", "C9": "3 H at 1.09 Å and 1 C at 1.47 Å", "H1, H2, H3, H4, H6, H7, H8, H9 and H10": "1 C at 1.08 to 1.09 Å", "H5": "1 N at 1.03 Å, facing 1 S at 2.28 Å (N–H···S 170°)", "N1 and N3": "1 C at 1.28 to 1.30 Å and 1 N at 1.36 to 1.37 Å (C–N–N 104 to 120°)", "N2": "1 N at 1.37 Å and 2 C at 1.38 and 1.39 Å", "N4": "1 H at 1.03 Å, 1 C at 1.34 Å and 1 N at 1.36 Å (C–N–N 114°)", "S": "1 C at 1.68 Å"}, "lowest_mixture_of_other_formulas": [{"formula": "(NH4)2S", "space_group": "Fm-3m", "share_of_atoms": 0.44, "formation_energy_eV_per_atom": -0.377, "structure_is_from": "OQMD"}, {"formula": "C", "share_of_atoms": 0.36}, {"formula": "C3H6N6", "space_group": "P2_1/c", "share_of_atoms": 0.2, "formation_energy_eV_per_atom": -0.23}], "energy_above_that_mixture_meV_per_atom": 248}, "measured": ["Measured at 173 K: a = 6.901 Å, b = 7.355 Å, c = 11.250 Å, α = 75.29°, β = 86.09° and γ = 71.42° (Yathirajan et al., Acta Crystallographica E, 2007; COD 2212688). The relaxed volume is 6.7% smaller. In the measured cell, the relaxed fractional coordinates put every atom but H within 0.11 Å of its measured place, and every H within 0.25 Å. A measured place of H is often rough, above all where it was found with X-rays, which hardly see H and put it too near the atom that it is bonded to."], "notes_on_the_results": {"notes": ["DFT reaches this structure both by itself and after a learned potential has taken the relaxation's first steps. No distortion of lower symmetry was looked for, except any that an order of spins or orbitals brings, so the crystal may be unstable against one.", "Its volume ends 7% smaller than in the measured structure from which it began. The calculation leaves out thermal and zero-point expansion.", "The strongest bonds, judged by their lengths, form separate C₁₀H₁₀N₄S groups, and the shortest contact between those is H–S at 2.28 Å. Between atoms other than H it is C–N at 3.20 Å.", "No moments survive from a start with parallel spins.", "The band gap is indirect, from the zone-boundary point k = (0.5, 0.5, 0) to the zone-boundary point k = (0.5, 0, 0). The least direct gap lies at a point near k = (0.5, 0.07, −0.17). Here k is in the reciprocal axes of the conventional cell."]}, "run_times": {"relaxation_and_ground_state": ["The learned potential PET-MAD, first guess at the structure, which DFT may not use (50 atoms): 45 s on 4 vCPUs (AMD EPYC).", "r²SCAN+rVV10 single point, 2 runs (50 atoms, 18 k-points, spin-polarised): 11 s each on 16 vCPUs (AMD EPYC).", "r²SCAN+rVV10 relaxation, 5 runs (50 atoms): from 14 s (24 k-points, 2 steps) to 25 s (18 k-points, 14 steps) on 16 vCPUs (AMD EPYC), summing to 1.7 min.", "r²SCAN+rVV10 single point with band energies, 3 runs (50 atoms, 24 k-points): from 11 s (bands at 30 k-points) to 36 s (bands at 111 k-points) on 16 vCPUs (AMD EPYC), summing to 61 s.", "Together these used 52 vCPU-minutes."]}}